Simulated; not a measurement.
{"formula": "K3Zn2CoF9", "space_group": "P-3m1", "property": "magnetic ground state among collinear orders", "method": {"name": "r²SCAN+U (U = 2.3 eV on Co)", "program": "dft", "known_error": "On oxides and halides with a U in our tests, it told rightly whether a magnet has a net moment or is an antiferromagnet in 158 of 184, missed measured ordered moments by 0.3 μB on average, and gave an order to 10 of 11 that really have none. Its competing phases and elements may have used any of our builds. Put on one zero, their energies agreed within 0.13 meV per atom in nine of ten, but about one magnetic run in fifty ended in another state."}, "notes": ["The moments are spins alone, and a site's is that within a sphere whose radius is about 0.4 of its atom's shortest bond.", "In our tests on five chlorides and bromides, the gap in r²SCAN with a U was up to 1.5 eV too narrow. We have tested no fluoride, whose gap may be several eV too narrow.", "The nearest spins form triangles, whose three spins can't all be opposed. So a non-collinear order, which this search leaves out, may be lower."], "caution": "Some of these results are doubtful; see the notes after them.", "values": {"magnetic_order": "antiferromagnetic", "kind_of_order_is_decided_in_this_method": true, "net_moment_μB_per_formula_unit": 0.0, "site_moments_μB": {"Co": [2.64, -2.64]}, "list_of_orders": [{"order": "the ground state's order (spins opposed in 2/3 of the Co–Co pairs at 5.73 Å and all at 7.02 Å)", "energy_meV_per_magnetic_atom": -1.4}, {"order": "spins opposed in 2/3 of the Co–Co pairs at 5.73 Å and none at 7.02 Å", "energy_meV_per_magnetic_atom": -1.4}, {"order": "spins opposed in none of the Co–Co pairs at 5.73 Å and all at 7.02 Å", "energy_meV_per_magnetic_atom": -0.1}, {"order": "parallel spins", "energy_meV_per_magnetic_atom": 0}]}, "structure": {"cell": {"a": 5.734, "c": 7.016}, "sites": [["K", "1a", 0, 0, 0], ["K", "2d", "1/3", "2/3", 0.334], ["Zn", "2d", "1/3", "2/3", 0.8338], ["Co", "1b", 0, 0, 0.5], ["F", "3e", 0.5, 0, 0], ["F", "6i", 0.1676, 0.8324, 0.6668]], "relaxed_in": "r²SCAN+U (U = 2.3 eV on Co)", "starting_structure": "a calculated one from the Alexandria database"}, "ground_state": {"method": "r²SCAN+U", "program": "dft", "energy_above_hull_meV_per_atom": 1}, "notes_on_the_results": {"notes": ["By their coarse meshes of k-points, the list's energies can be several meV off.", "Spins are opposed in 2/3 of the Co–Co pairs at 5.73 Å and in all at 7.02 Å. The spins form alternating (011) layers, 4.1 Å apart.", "This is the lowest state found from five collinear starts. The list's distances and energies, per Co, are from rougher runs with fewer k-points, on the structure relaxed from parallel spins. With the full k-points, and relaxed only where that promised a gain, this state lies 1.4 meV per Co below parallel spins. Relaxing this order promised next to no gain, so its structure is the one to which the parallel start relaxed. The list leaves out the state without moments, which lies at +2765.", "The electrons with a U may settle in several states, and this is the lowest that a search found in this cell."]}}